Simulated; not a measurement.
{"formula": "YAuSnS3", "space_group": "Pnma", "property": "phonon spectrum", "method": {"name": "harmonic phonons by finite displacements in r²SCAN", "program": "The DFT code for the forces and phonopy 4.13 for the interpolation, with our own scripts for the force constants and sums", "known_error": "In our tests of r²SCAN on insulators without moments, the highest optical frequency at Γ, without any longitudinal shift, was typically 1.3% from the measured one (91 crystals) and the entropy at 298 K 1.2% (62), with nine in ten within about 6 and 4%, but one soft polar mode was 30% too low."}, "notes": ["The force constants are from frozen waves at 8 distinct wavevectors, on a superlattice that is at least 8 Å across.", "The LO–TO splitting is from Born charges and ε∞ found by perturbation theory with r²SCAN.", "On a superlattice under 10 Å across the displacements may be off by 5% or more, since it has few of the long waves on which they rest.", "The sums over the modes are given whether or not the crystal survives to each temperature, and leave out anharmonicity and thermal expansion.", "An instability between the calculated wavevectors could be missed, as could a weak one to a uniform strain.", "The Debye temperature is that of a Debye spectrum with the same mean frequency, and can lie far from the usual one, which rests on the sound waves.", "The dispersion's lines are in the reciprocal axes of the conventional cell, and run from Γ up to the wave that doubles the primitive cell. A point with * is interpolated, which is least sure for the lowest branches, and can make a real mode imaginary. At ζ = 0 the longitudinal modes have their shift for that direction. On a superlattice under 10 Å across, a low mode with * can be off by half or more, as one was in our test of HfVGe.", "Wavevectors q are in the reciprocal axes of the conventional cell.", "The values leave out spin–orbit coupling."], "values": {"has_imaginary_modes": false, "highest_frequency_cm-1": 365, "optical_frequencies_at_gamma_cm-1": [34, 39, 40, 45, 47, 48, 48, 52, 54, 54, 55, 57, 57, 58, 58, 60, 64, 66, 68, 70, 72, 73, 76, 84, 88, 95, 111, 114, 121, 134, 134, 153, 153, 177, 179, 182, 182, 190, 191, 191, 193, 212, 217, 218, 225, 228, 228, 234, 234, 235, 238, 240, 246, 256, 257, 261, 263, 263, 286, 295, 297, 336, 340, 341, 345, 356, 357, 360, 365], "frequencies_at_zone_boundary_cm-1": {"q = (0, 0, 1/2)": [21, 21, 21, 21, 44, 44, 46, 46, 50, 50, 52, 52, 54, 54, 56, 56, 58, 58, 58, 58, 68, 68, 74, 74, 75, 75, 83, 83, 104, 104, 122, 122, 133, 133, 153, 153, 178, 178, 182, 182, 190, 190, 192, 192, 213, 213, 225, 225, 228, 228, 234, 234, 237, 237, 250, 250, 258, 258, 264, 264, 285, 285, 297, 297, 340, 340, 349, 349, 358, 358, 363, 363], "q = (1/2, 0, 0)": [29, 29, 34, 34, 43, 43, 44, 44, 45, 45, 50, 50, 51, 51, 56, 56, 60, 60, 63, 63, 66, 66, 71, 71, 81, 81, 88, 88, 103, 103, 109, 109, 137, 137, 147, 147, 179, 179, 182, 182, 190, 190, 191, 191, 214, 214, 229, 229, 229, 229, 234, 234, 239, 239, 250, 250, 260, 260, 261, 261, 286, 286, 294, 294, 338, 338, 341, 341, 357, 357, 363, 363], "q = (1/2, 0, 1/2)": [37, 37, 37, 37, 38, 38, 40, 40, 48, 48, 50, 50, 56, 56, 56, 56, 60, 60, 60, 60, 66, 66, 71, 71, 77, 77, 93, 93, 103, 103, 111, 111, 136, 136, 147, 147, 180, 180, 182, 182, 190, 190, 191, 191, 215, 215, 225, 225, 229, 229, 234, 234, 242, 242, 245, 245, 261, 261, 266, 266, 285, 285, 294, 294, 338, 338, 343, 343, 359, 359, 362, 362], "q = (0, 1/2, 1/2)": [41, 41, 46, 46, 48, 48, 50, 50, 55, 55, 60, 60, 65, 65, 65, 65, 76, 76, 77, 77, 86, 86, 89, 89, 96, 96, 97, 97, 123, 123, 134, 134, 156, 156, 162, 162, 193, 193, 199, 199, 207, 207, 209, 209, 218, 218, 218, 218, 222, 222, 226, 226, 246, 246, 248, 248, 259, 259, 262, 262, 268, 268, 272, 272, 342, 342, 343, 343, 349, 349, 352, 352], "q = (0, 1/2, 0)": [41, 41, 47, 47, 49, 49, 50, 50, 54, 54, 59, 59, 63, 63, 66, 66, 76, 76, 77, 77, 87, 87, 88, 88, 92, 92, 98, 98, 123, 123, 136, 136, 157, 157, 161, 161, 193, 193, 200, 200, 206, 206, 211, 211, 218, 218, 218, 218, 222, 222, 225, 225, 247, 247, 249, 249, 258, 258, 261, 261, 270, 270, 270, 270, 343, 343, 343, 343, 349, 349, 352, 352], "q = (1/2, 1/2, 1/2)": [44, 44, 44, 44, 49, 49, 49, 49, 58, 58, 58, 58, 65, 65, 65, 65, 76, 76, 76, 76, 88, 88, 88, 88, 99, 99, 99, 99, 126, 126, 126, 126, 158, 158, 158, 158, 204, 204, 204, 204, 208, 208, 208, 208, 216, 216, 216, 216, 225, 225, 225, 225, 252, 252, 252, 252, 257, 257, 257, 257, 270, 270, 270, 270, 343, 343, 343, 343, 351, 351, 351, 351], "q = (1/2, 1/2, 0)": [45, 45, 45, 45, 49, 49, 49, 49, 57, 57, 57, 57, 65, 65, 65, 65, 76, 76, 76, 76, 87, 87, 87, 87, 98, 98, 98, 98, 128, 128, 128, 128, 158, 158, 158, 158, 205, 205, 205, 205, 208, 208, 208, 208, 216, 216, 216, 216, 225, 225, 225, 225, 252, 252, 252, 252, 257, 257, 257, 257, 269, 269, 269, 269, 343, 343, 343, 343, 351, 351, 351, 351]}, "dispersion_cm-1": {"(ζ, 0, 0)": {"ζ = 0": [0, 0, 0, 34, 39, 40, 45, 47, 48, 49, 52, 54, 54, 55, 57, 57, 58, 58, 60, 64, 67, 68, 70, 72, 73, 76, 84, 88, 96, 111, 114, 121, 134, 134, 153, 153, 177, 179, 182, 182, 190, 191, 191, 193, 212, 217, 225, 228, 229, 234, 234, 235, 238, 239, 240, 252, 256, 261, 261, 263, 282, 286, 295, 297, 336, 340, 341, 347, 356, 357, 363, 365], "ζ = 1/4*": [16, 19, 25, 36, 41, 42, 43, 43, 48, 51, 52, 52, 52, 54, 56, 56, 57, 59, 60, 66, 67, 67, 70, 73, 75, 76, 88, 90, 95, 110, 112, 114, 135, 137, 150, 150, 178, 179, 182, 183, 190, 190, 191, 192, 213, 216, 226, 228, 229, 234, 234, 234, 236, 240, 243, 254, 258, 258, 262, 263, 284, 287, 294, 296, 336, 340, 340, 344, 357, 357, 363, 364], "ζ = 1/2": [29, 29, 34, 34, 43, 43, 44, 44, 45, 45, 50, 50, 51, 51, 56, 56, 60, 60, 63, 63, 66, 66, 71, 71, 81, 81, 88, 88, 103, 103, 109, 109, 137, 137, 147, 147, 179, 179, 182, 182, 190, 190, 191, 191, 214, 214, 229, 229, 229, 229, 234, 234, 239, 239, 250, 250, 260, 260, 261, 261, 286, 286, 294, 294, 338, 338, 341, 341, 357, 357, 363, 363]}, "(0, ζ, 0)": {"ζ = 0": [0, 0, 0, 34, 39, 40, 45, 47, 48, 48, 52, 54, 54, 57, 57, 57, 58, 58, 61, 64, 66, 68, 70, 72, 73, 76, 84, 88, 95, 111, 114, 121, 134, 134, 153, 153, 179, 182, 182, 189, 190, 191, 193, 200, 212, 217, 218, 225, 229, 234, 234, 235, 238, 240, 246, 256, 257, 261, 263, 263, 275, 286, 295, 297, 336, 340, 341, 345, 356, 357, 360, 365], "ζ = 1/4*": [31, 32, 37, 45, 45, 45, 46, 48, 50, 51, 56, 56, 57, 59, 62, 63, 70, 76, 79, 79, 84, 85, 87, 88, 92, 99, 104, 105, 111, 117, 120, 120, 141, 144, 148, 148, 188, 190, 193, 195, 196, 199, 202, 202, 213, 215, 217, 221, 228, 232, 233, 237, 244, 246, 252, 254, 254, 256, 258, 258, 268, 275, 279, 280, 339, 339, 341, 342, 352, 355, 355, 358], "ζ = 1/2": [41, 41, 47, 47, 49, 49, 50, 50, 54, 54, 59, 59, 63, 63, 66, 66, 76, 76, 77, 77, 87, 87, 88, 88, 92, 92, 98, 98, 123, 123, 136, 136, 157, 157, 161, 161, 193, 193, 200, 200, 206, 206, 211, 211, 218, 218, 218, 218, 222, 222, 225, 225, 247, 247, 249, 249, 258, 258, 261, 261, 270, 270, 270, 270, 343, 343, 343, 343, 349, 349, 352, 352]}, "(0, 0, ζ)": {"ζ = 0": [0, 0, 0, 34, 39, 40, 45, 47, 48, 48, 52, 54, 54, 55, 57, 58, 58, 60, 61, 64, 66, 68, 72, 73, 76, 76, 84, 88, 95, 114, 115, 121, 134, 135, 153, 153, 177, 179, 182, 182, 190, 191, 191, 193, 212, 217, 218, 228, 229, 230, 234, 234, 235, 238, 246, 254, 257, 261, 262, 263, 286, 288, 295, 297, 340, 341, 345, 353, 356, 360, 361, 365], "ζ = 1/4*": [11, 11, 23, 30, 31, 45, 45, 48, 49, 50, 53, 53, 54, 55, 56, 58, 58, 59, 59, 64, 64, 68, 72, 75, 75, 76, 84, 85, 99, 109, 120, 122, 133, 134, 153, 153, 177, 178, 182, 182, 190, 191, 191, 193, 212, 214, 221, 228, 228, 228, 234, 234, 235, 238, 247, 254, 258, 258, 263, 265, 286, 286, 296, 297, 340, 341, 347, 352, 356, 359, 362, 365], "ζ = 1/2": [21, 21, 21, 21, 44, 44, 46, 46, 50, 50, 52, 52, 54, 54, 56, 56, 58, 58, 58, 58, 68, 68, 74, 74, 75, 75, 83, 83, 104, 104, 122, 122, 133, 133, 153, 153, 178, 178, 182, 182, 190, 190, 192, 192, 213, 213, 225, 225, 228, 228, 234, 234, 237, 237, 250, 250, 258, 258, 264, 264, 285, 285, 297, 297, 340, 340, 349, 349, 358, 358, 363, 363]}}, "density_of_states": {"bin_width_cm-1": 20, "percent_of_modes": [0, 3, 16, 10, 8, 4, 4, 4, 1, 7, 7, 8, 9, 5, 2, 0, 2, 9, 1]}, "mean_frequency_cm-1": 168, "mean_frequency_by_element_cm-1": {"Y": 139, "Au": 71, "Sn": 90, "S": 237}, "debye_temperature_of_the_mean_frequency_K": 323, "widest_gap_cm-1": 39, "branch_groups": [{"branches": 36, "range_cm-1": [0, 162], "kinetic_energy_percent": {"Au": 31, "Sn": 31, "Y": 25, "S": 13}}, {"branches": 28, "range_cm-1": [177, 297], "kinetic_energy_percent": {"S": 86, "Y": 11}}, {"branches": 8, "range_cm-1": [336, 365], "kinetic_energy_percent": {"S": 91}}], "zero_point_energy_meV_per_atom": 31.3, "vibrational_free_energy_meV_per_atom": {"50 K": 30, "100 K": 25, "200 K": 2, "298 K": -30, "600 K": -174, "1000 K": -424}, "vibrational_entropy_J_per_K_mol_atoms": {"50 K": 6.1, "100 K": 14.6, "200 K": 27.6, "298 K": 36.6, "600 K": 53.4, "1000 K": 66.0}, "isochoric_heat_capacity_J_per_K_mol_atoms": {"50 K": 8.9, "100 K": 15.7, "200 K": 21.5, "298 K": 23.2, "600 K": 24.5, "1000 K": 24.8}, "isochoric_specific_heat_at_298_K_J_per_g_K": 0.278, "mean_on_site_force_constant_N_per_m": {"Y": 125, "Au": 118, "Sn": 71, "S": 117}, "rms_displacement_along_one_axis_at_298_K_Å": {"Y": 0.101, "Au": 0.126, "Sn": 0.119, "S": 0.105}, "rms_displacement_along_one_axis_at_0_K_Å": {"Y": 0.042, "Au": 0.041, "Sn": 0.044, "S": 0.053}, "rms_displacement_by_axis_at_298_K_Å": {"Y": {"a": 0.105, "b": 0.091, "c": 0.107}, "Au": {"a": 0.135, "b": 0.136, "c": 0.105}, "Sn": {"a": 0.12, "b": 0.116, "c": 0.123}, "S": {"a": 0.11, "b": 0.105, "c": 0.099}}}, "structure": {"cell": {"a": 9.997, "b": 4.004, "c": 14.444}, "sites": [["Y", "4c", 0.1718, 0.25, 0.0367], ["Au", "4c", 0.1976, 0.25, 0.3521], ["Sn", "4c", 0.0167, 0.25, 0.7068], ["S", "4c", 0.1522, 0.25, 0.5086], ["S", "4c", 0.3033, 0.25, 0.2096], ["S", "4c", 0.4935, 0.25, 0.6088]], "relaxed_in": "r²SCAN", "starting_structure": "a calculated one from the Open Quantum Materials Database"}, "ground_state": {"method": "r²SCAN", "program": "dft", "energy_above_hull_meV_per_atom": 26, "magnetic_order": "none"}, "notes_on_the_results": {"notes": ["The optical frequencies at Γ are without the shift of the longitudinal modes, which takes none above the highest.", "The zone's boundary is listed only where a wave doubles the cell. The softest mode there has 38% of its kinetic energy on Au, 24% on Sn, 19% on S and 19% on Y, and moves the atoms mostly along b.", "The remaining notes are on the crystal's structure and ground state.", "At its size, the gap in r²SCAN is typically 20 to 40% too narrow, by our tests, and can be under half the real one."]}, "run_times": {"this_property": ["r²SCAN single point, 98 runs: from 37 s (24 atoms, 128 k-points) to 3.5 min (48 atoms, 64 k-points) on 16 vCPUs (Intel Xeon), summing to 3.0 h.", "r²SCAN DFPT permittivity and Born charges with their ground state (24 atoms, 48 k-points, further k-points of its own for the field's response): 4.6 min on 16 vCPUs (Intel Xeon).", "phonopy, phonon spectrum and thermal properties from given force constants (24 atoms): 7 s on 4 vCPUs (Intel Xeon).", "phonopy, phonon density of states from given force constants (24 atoms): 3 s on 4 vCPUs (Intel Xeon).", "phonopy, phonon dispersion from given force constants (24 atoms): 3 s on 4 vCPUs (Intel Xeon).", "Together these used 50 vCPU-hours."]}}